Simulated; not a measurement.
{"formula": "TiCl3", "space_group": "P6_3/mcm", "property": "refractive index and optical absorption", "method": {"name": "r²SCAN+U+rVV10 by independent particles, moved to HSE06's gap, without excitons, local fields, phonons or spin–orbit coupling", "program": "dft", "known_error": "We have no test on magnets, and in our tests on 54 other crystals with direct gaps over 1.2 eV, it missed the refractive index measured below the gap by 3% on average."}, "notes": ["In a magnet one shift for all transitions is crude, and those within an ion's own shell, which colour many such crystals, are missing. Local fields would lower the index and the absorption most for light polarised perpendicular to its chains.", "The onsets share the error of HSE06's gap. In our tests on 44 magnetic insulators of 3d metals, HSE06 missed the measured gap, mostly an edge of absorption, by 0.7 eV on average, and was usually too wide.", "Coordinates of k are in the reciprocal axes of the conventional cell.", "The remaining notes are on the crystal's structure and ground state.", "A real form can lie above another if it is made at high pressure or temperature. DFT can also misrank two forms, as r²SCAN puts rutile above anatase, and hcp Co above bcc.", "In our tests on five chlorides and bromides, the gap in r²SCAN with a U was up to 1.5 eV too narrow.", "r²SCAN+U+rVV10 can choose the wrong magnetic order, or give one to a crystal that really has none.", "A U can give moments to a compound with one d electron that really has none, as it does the metal SrVO₃, and VO₂, whose ions really pair."], "caution": "The crystal's structure or ground state is in some doubt; see the notes after the results.", "values": {"refractive_index_at_long_wavelengths": 1.95, "electronic_permittivity": 3.81, "refractive_index_at_589_nm": 2.02, "refractive_index_at_589_nm_by_polarisation": {"across c": 1.94, "along c": 2.18}, "birefringence_at_long_wavelengths": 0.202, "birefringence_at_589_nm": 0.245, "abbe_number": null, "onset_of_direct_absorption_at_1_per_μm_eV": 4.01, "onset_above_band_gap_eV": 1.48, "onset_of_direct_absorption_at_10_per_μm_eV": 4.05, "direct_absorption_at_589_nm_per_μm": 0, "efficiency_of_an_ideal_solar_cell_0.5_μm_thick_by_direct_absorption_percent": 2.0}, "measured": ["Measured on TiCl3 (P63/mcm): refractive index 1.85 (at 700 nm, optical interference during film growth)."], "structure": {"cell": {"a": 6.196, "c": 5.889}, "sites": [["Ti", "2b", 0, 0, 0], ["Cl", "6g", 0.3112, 0, 0.25]], "relaxed_in": "r²SCAN+U+rVV10 (U = 1.4 eV on Ti)", "starting_structure": "a measured one from the Crystallography Open Database"}, "ground_state": {"method": "r²SCAN+U+rVV10", "program": "dft", "energy_above_hull_meV_per_atom": 32, "magnetic_order": "antiferromagnetic"}, "notes_on_the_results": {"notes": ["Every transition is moved up by 0.91 eV, which makes the least direct gap 2.53 eV, as in HSE06. That is also its band gap.", "The transition across r²SCAN+U+rVV10's least direct gap, at a point near k = (0.33, 0.32, 0.49), is forbidden or nearly so: its Kane energy 2|p|²/m is under 0.01 eV. The first transition at that point whose mean Kane energy is 1 eV or more lies 1.52 eV higher.", "Direct absorption that is under 1 per μm, but can still matter in a thick piece, begins at the least direct gap of 2.53 eV.", "Some polarisation reaches 1 per μm at 3.20 eV, and each has done so by 4.00 eV. But they don't all reach it at once until 4.20 eV. By axis, it is first reached at 3.20 eV across c and 4.00 eV along c.", "Up to 10 eV, the mean ε₂, smoothed by 0.1 eV, has peaks of 4.1 at 4.8 eV, 4.6 at 6.9 eV, 4.3 at 7.5 eV and 1.9 at 9.1 eV.", "The mean index rises by 0.0641 from 656 to 486 nm, for an Abbe number of 16.0, which doesn't count, since the crystal absorbs at or near those wavelengths.", "Sunlight (AM1.5G) offers 5.8 mA/cm² above the band gap of 2.53 eV, of which a film 500 nm thick on a mirror, with no reflection at its front, absorbs 1.0. With only the radiative loss of a perfect absorber with that gap, a film's efficiency would be 2.0%.", "The remaining notes are on the crystal's structure and ground state.", "The crystal lies 32 meV per atom above another structure of this formula, a measured one (COD 1535654) in space group C2/m."]}, "run_times": {"this_property": ["HSE06 single point with band energies (8 atoms, 4×4×4 k-mesh, bands at 1 k-point, spin-polarised): 19 s on 16 vCPUs (AMD EPYC).", "r²SCAN+U+rVV10 single point with independent-particle optics (8 atoms, 252 k-points, 80 bands, k·p interpolation between the k-points, spin-polarised): 85 s on 4 vCPUs (AMD EPYC).", "r²SCAN+U+rVV10 single point with independent-particle optics (8 atoms, 252 k-points, 1 k-point for the optics, 25 empty bands, spin-polarised): 51 s on 4 vCPUs (AMD EPYC).", "Together these used 14 vCPU-minutes."]}}